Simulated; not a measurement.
{"material": "Ti₃SiC₂ on c-BN(001)", "family": "contacts to nitride semiconductors", "design": {"semiconductor": "c-BN", "face": "(001)", "contact": "Ti3SiC2"}, "name": "Ti₃SiC₂ on c-BN(001)", "semiconductor": "c-BN", "semiconductor_face": "(001)", "contact": "Ti3SiC2", "contact_structure": "MAX phase", "contact_space_group": "P6_3/mmc", "spin": "none, so any magnetic order is left out", "terminating_element": null, "segregated_element": null, "method": "Periodic cells of alternating semiconductor and contact, each with two interfaces and its own orientation of the contact, which takes the strain. The learned potential PET-MAD chose each cell's endings and arrangement. Our DFT code then relaxed all but the semiconductor's middle in r²SCAN (PAW, 480 eV). A barrier joins r²SCAN's Fermi level to the bulk's HSE06 band edges through the electrostatic potential in that middle, with spin–orbit coupling in the valence edge. It and the interface energy are means of the cell's two interfaces. The interface energy is against the bulk semiconductor and the strained contact, whose strain energy is the learned potential's, at the chemical potentials given, which are in the middle of any range that is left free, and against the pure element for any added atoms. That with no reservoir has each cell at the potentials that favour it least, of those that the two crystals allow. A relaxation has settled once its forces are under 0.12 eV/Å and the next step promises under 0.03 eV, or once they are under 0.35 eV/Å and two steps have gained under 0.03 eV.", "check_against_measurements": {"summary": "This method failed its comparison with measurements on such contacts. Against published electron barriers of 13 contacts on GaN and AlN, it was 1.16 eV off (root mean square), though studies of n-type and p-type layers differ by more than that among themselves. Within one study, the difference between two contacts was 1.00 eV off, which is worse than the 0.42 eV of predicting none. AlGaN₂, BN, most compounds and interface energies are unchecked. That comparison came before the search was made to favour stoichiometric faces, and a rerun of most of its cases was still worse than predicting none. The calculated gaps of GaN and AlN are 3.15 and 5.61 eV, against a measured 3.43 (Liu et al., MRS Proceedings) and 6.02 (Physical Review B 82, 075208, 2010). So these values are this method's, and aren't known to be a real contact's.", "properties": {}}, "notes": ["with one cell, the barrier is that of the arrangement found, and another search could give a different one", "every interface is clean and at 0 K; the search lets the outer 3 to 4 Å of each crystal mix, which for a reactive metal can take up most or all of the contact, as that may be only 11 Å thick", "the search is short and can miss the lowest arrangement, and the barriers have no image lowering or band bending", "the k-mesh is shifted to leave out the zone's centre, so states at a band's very edge aren't sampled; a negative barrier means that the Fermi level lies in the band, and its size is rough", "VASP supplied the band edges' small steps from the k-mesh to the true extrema, and the spin–orbit shift", "in choosing the cells, any more or less N than a stoichiometric face has was priced at whichever end of the semiconductor's range of chemical potentials favours it least"], "electron_barrier_eV": 2.02, "hole_barrier_eV": 3.76, "hse06_band_gap_eV": 5.78, "interface_energy_J_per_m2": 0.59, "interface_energy_with_no_reservoir_J_per_m2": 3.39, "values_are": "means over the cells", "cells_without_a_result": 0, "barrier_standard_error_eV": 0.85, "barrier_standard_error_is": "from the difference between a cell's two interfaces", "chemical_potentials_against_the_elements_eV": {"B": -1.32, "N": -1.32, "Ti": -0.65, "Si": -1.95, "C": -0.97}, "cells": [{"contact_face": "(0001)", "contact_strains_percent": [-0.0, -3.8], "area_angstrom2": 39.2, "formula": "C30B54N57Si10Ti45", "electron_barrier_eV": 2.02, "hole_barrier_eV": 3.76, "interface_energy_J_per_m2": 0.59, "rough_electron_barriers_at_the_semiconductors_upper_and_lower_faces_from_the_field_in_its_middle_eV": [1.17, 2.88], "k_mesh": [6, 4, 1], "largest_force_eV_per_angstrom": 0.313, "relaxation_settled": true, "thickest_mixed_layer_angstrom": 0.0, "contact_atoms": 85, "contact_atoms_over_3.6_angstrom_from_the_semiconductors": 65, "structure_from_the_learned_potential": {"lattice_angstrom": [[-5.11, 0.0, 0.0], [-2.555, -7.665, 0.0], [-1.188, -2.299, 42.044]], "species": ["Ti", "Ti", "Ti", "Ti", "Ti", "C", "C", "C", "C", "C", "Ti", "Ti", "Ti", "Ti", "Ti", "N", "N", "N", "N", "B", "B", "B", "B", "B", "B", "N", "N", "N", "N", "N", "N", "B", "B", "B", "B", "B", "B", "N", "N", "N", "N", "N", "N", "B", "B", "B", "B", "B", "B", "N", "N", "N", "N", "N", "N", "B", "B", "B", "B", "B", "B", "N", "N", "N", "N", "N", "N", "B", "B", "B", "B", "B", "B", "N", "N", "N", "N", "N", "N", "B", "B", "B", "B", "B", "B", "N", "N", "N", "N", "N", "N", "B", "B", "B", "B", "B", "B", "N", "N", "N", "N", "N", "N", "B", "B", "B", "B", "B", "B", "N", "N", "N", "N", "N", "N", "B", "B", "B", "B", "B", "B", "N", "N", "N", "N", "N", "Ti", "Ti", "Ti", "Ti", "Ti", "C", "C", "C", "C", "C", "Ti", "Ti", "Ti", "Ti", "Ti", "C", "C", "C", "C", "C", "Ti", "Ti", "Ti", "Ti", "Ti", "Si", "Si", "Si", "Si", "Si", "Ti", "Ti", "Ti", "Ti", "Ti", "C", "C", "C", "C", "C", "Ti", "Ti", "Ti", "Ti", "Ti", "C", "C", "C", "C", "C", "Ti", "Ti", "Ti", "Ti", "Ti", "Si", "Si", "Si", "Si", "Si", "Ti", "Ti", "Ti", "Ti", "Ti", "C", "C", "C", "C", "C"], "cartesian_positions_angstrom": [[-3.918, -7.664, -12.011], [-3.902, -1.551, -11.963], [-6.457, -6.112, -11.964], [-1.364, -3.074, -11.943], [-3.919, -4.588, -11.943], [-3.049, 0.001, -10.768], [-5.613, -1.57, -10.679], [-3.06, -6.094, -10.68], [-5.631, -4.599, -10.623], [-3.075, -3.065, -10.623], [-7.368, -7.662, -9.661], [-2.167, -1.476, -9.512], [-4.724, -6.183, -9.513], [-4.805, -3.136, -9.456], [-2.25, -4.523, -9.457], [-1.262, 0.001, -8.177], [-3.865, -4.908, -8.118], [-1.317, -2.765, -8.117], [-3.762, -0.01, -8.076], [-5.092, 0.001, -7.267], [-2.519, 0.001, -7.261], [-5.269, -2.59, -7.161], [-2.714, -5.069, -7.156], [-4.958, -5.07, -7.133], [-2.403, -2.593, -7.13], [-5.114, -1.294, -6.345], [-2.557, -6.368, -6.348], [-2.545, -1.295, -6.322], [-5.094, -6.372, -6.321], [-2.578, -3.833, -6.272], [-5.133, -3.828, -6.279], [-6.387, -6.384, -5.425], [-3.833, -1.285, -5.425], [-1.276, -1.278, -5.397], [-3.826, -6.382, -5.401], [-3.846, -3.818, -5.363], [-1.284, -3.842, -5.362], [-3.838, -0.003, -4.538], [-1.272, 0.005, -4.518], [-3.831, -5.108, -4.506], [-3.833, -2.545, -4.501], [-6.386, -5.121, -4.501], [-1.28, -2.554, -4.497], [-5.103, -5.111, -3.59], [-5.111, -2.554, -3.59], [-2.557, -5.111, -3.592], [-2.555, -2.552, -3.586], [-2.564, -0.0, -3.614], [0.008, 0.0, -3.607], [-5.11, -3.832, -2.71], [-5.11, -1.278, -2.71], [-2.555, -3.832, -2.71], [-2.555, -1.278, -2.71], [-5.11, -6.387, -2.71], [-2.555, -6.387, -2.71], [-3.832, -6.387, -1.807], [-3.832, -3.832, -1.807], [-6.387, -6.387, -1.807], [-1.278, -3.832, -1.807], [-1.278, -1.278, -1.807], [-3.832, -1.278, -1.807], [-3.832, -5.11, -0.903], [-3.832, -2.555, -0.903], [-6.387, -5.11, -0.903], [-1.278, -2.555, -0.903], [-1.278, 0.0, -0.903], [-3.832, 0.0, -0.903], [0.0, 0.0, 0.0], [-2.555, -5.11, 0.0], [-2.555, 0.0, 0.0], [-5.11, -5.11, 0.0], [-5.11, -2.555, 0.0], [-2.555, -2.555, 0.0], [-2.555, -6.387, 0.903], [-2.555, -3.832, 0.903], [-5.11, -6.387, 0.903], [-5.11, -3.832, 0.903], [-5.11, -1.278, 0.903], [-2.555, -1.278, 0.903], [-3.832, -1.278, 1.807], [-6.387, -6.387, 1.807], [-1.278, -1.278, 1.807], [-3.832, -6.387, 1.807], [-3.832, -3.832, 1.807], [-1.278, -3.832, 1.807], [-3.832, 0.0, 2.71], [-6.387, -5.11, 2.71], [-1.278, 0.0, 2.71], [-3.832, -5.11, 2.71], [-3.832, -2.555, 2.71], [-1.278, -2.555, 2.71], [-2.555, -2.562, 3.592], [-2.553, 0.005, 3.595], [-5.109, -2.555, 3.598], [-0.0, -0.004, 3.599], [-2.553, -5.099, 3.595], [-5.111, -5.107, 3.597], [-2.551, -1.28, 4.505], [-2.552, -6.382, 4.51], [-5.11, -1.28, 4.518], [-5.104, -6.385, 4.516], [-2.558, -3.83, 4.52], [-5.108, -3.833, 4.516], [-3.824, -1.299, 5.377], [-3.823, -6.365, 5.382], [-6.387, -6.368, 5.379], [-1.28, -1.297, 5.382], [-3.839, -3.829, 5.4], [-1.274, -3.834, 5.394], [-3.829, -7.656, 6.328], [-3.826, -0.009, 6.326], [-3.835, -2.556, 6.339], [-1.277, -2.56, 6.335], [-3.837, -5.105, 6.332], [-6.386, -5.11, 6.333], [-5.107, -0.259, 7.108], [-5.108, -7.406, 7.115], [-2.555, -2.504, 7.138], [-2.557, -5.16, 7.132], [-5.12, -2.58, 7.32], [-5.118, -5.082, 7.316], [-5.144, -1.156, 8.192], [-5.144, -6.507, 8.196], [-5.145, -3.833, 8.216], [-2.562, -2.288, 8.498], [-2.561, -5.376, 8.497], [-1.682, -3.829, 9.663], [-1.636, -0.849, 9.676], [-6.746, -6.807, 9.677], [-4.199, -2.308, 9.695], [-4.198, -5.348, 9.695], [-3.378, -0.754, 10.814], [-3.378, -6.906, 10.815], [-0.83, -2.298, 10.86], [-5.939, -5.362, 10.86], [-3.384, -3.83, 10.879], [-5.091, -0.751, 12.121], [-5.09, -6.907, 12.12], [-5.104, -3.829, 12.139], [-2.548, -2.294, 12.144], [-2.548, -5.365, 12.145], [-4.252, -2.295, 13.456], [-1.693, -0.762, 13.448], [-6.803, -6.898, 13.448], [-4.252, -5.365, 13.456], [-1.7, -3.83, 13.456], [-0.854, -2.293, 14.571], [-3.408, -0.761, 14.57], [-3.408, -6.894, 14.57], [-5.964, -5.363, 14.571], [-3.411, -3.828, 14.577], [-5.147, -3.832, 16.627], [-2.578, -2.296, 16.626], [-5.138, -0.764, 16.626], [-5.139, -6.901, 16.626], [-2.578, -5.368, 16.626], [-0.855, -2.3, 18.676], [-3.41, -0.768, 18.675], [-3.41, -6.899, 18.675], [-5.965, -5.367, 18.675], [-3.41, -3.833, 18.672], [-4.252, -2.303, 19.801], [-1.698, -0.769, 19.802], [-6.808, -6.902, 19.802], [-4.253, -5.368, 19.801], [-1.698, -3.835, 19.801], [-5.099, -3.833, 21.106], [-2.544, -2.3, 21.107], [-5.099, -0.768, 21.107], [-5.099, -6.899, 21.106], [-2.544, -5.366, 21.106], [-0.834, -2.302, 22.413], [-3.39, -0.769, 22.412], [-3.39, -6.901, 22.41], [-5.945, -5.368, 22.41], [-3.39, -3.834, 22.412], [-4.232, -2.3, 23.542], [-1.677, -0.766, 23.539], [-6.787, -6.899, 23.537], [-4.232, -5.367, 23.537], [-1.677, -3.834, 23.539], [-5.056, -3.843, 25.59], [-2.495, -2.302, 25.589], [-5.057, -0.761, 25.59], [-5.059, -6.895, 25.592], [-2.505, -5.373, 25.592], [-4.232, -2.298, 27.633], [-1.677, -0.761, 27.641], [-6.792, -6.895, 27.647], [-4.236, -5.365, 27.648], [-1.676, -3.834, 27.641], [-0.829, -2.3, 28.751], [-3.389, -0.761, 28.758], [-3.396, -6.895, 28.771], [-5.951, -5.369, 28.771], [-3.388, -3.837, 28.758]]}, "structure_relaxed_in_r2scan": {"lattice_angstrom": [[-5.11, 0.0, 0.0], [-2.555, -7.665, 0.0], [-1.167, -2.301, 41.98]], "species": ["Ti", "Ti", "Ti", "Ti", "Ti", "C", "C", "C", "C", "C", "Ti", "Ti", "Ti", "Ti", "Ti", "N", "N", "N", "N", "B", "B", "B", "B", "B", "B", "N", "N", "N", "N", "N", "N", "B", "B", "B", "B", "B", "B", "N", "N", "N", "N", "N", "N", "B", "B", "B", "B", "B", "B", "N", "N", "N", "N", "N", "N", "B", "B", "B", "B", "B", "B", "N", "N", "N", "N", "N", "N", "B", "B", "B", "B", "B", "B", "N", "N", "N", "N", "N", "N", "B", "B", "B", "B", "B", "B", "N", "N", "N", "N", "N", "N", "B", "B", "B", "B", "B", "B", "N", "N", "N", "N", "N", "N", "B", "B", "B", "B", "B", "B", "N", "N", "N", "N", "N", "N", "B", "B", "B", "B", "B", "B", "N", "N", "N", "N", "N", "Ti", "Ti", "Ti", "Ti", "Ti", "C", "C", "C", "C", "C", "Ti", "Ti", "Ti", "Ti", "Ti", "C", "C", "C", "C", "C", "Ti", "Ti", "Ti", "Ti", "Ti", "Si", "Si", "Si", "Si", "Si", "Ti", "Ti", "Ti", "Ti", "Ti", "C", "C", "C", "C", "C", "Ti", "Ti", "Ti", "Ti", "Ti", "C", "C", "C", "C", "C", "Ti", "Ti", "Ti", "Ti", "Ti", "Si", "Si", "Si", "Si", "Si", "Ti", "Ti", "Ti", "Ti", "Ti", "C", "C", "C", "C", "C"], "cartesian_positions_angstrom": [[-3.919, -7.663, -12.023], [-3.908, -1.547, -11.981], [-6.464, -6.115, -11.979], [-1.36, -3.069, -11.97], [-3.915, -4.591, -11.969], [-3.05, 0.002, -10.766], [-5.616, -1.561, -10.697], [-3.062, -6.102, -10.697], [-5.627, -4.602, -10.634], [-3.072, -3.06, -10.634], [-7.339, -7.665, -9.682], [-2.166, -1.487, -9.542], [-4.72, -6.177, -9.541], [-4.806, -3.13, -9.488], [-2.251, -4.534, -9.491], [-1.273, 0.0, -8.212], [-3.856, -4.924, -8.144], [-1.305, -2.741, -8.143], [-3.783, -0.002, -8.078], [-5.103, 0.0, -7.288], [-2.52, 0.0, -7.293], [-5.211, -2.579, -7.19], [-2.653, -5.087, -7.19], [-4.975, -5.07, -7.157], [-2.42, -2.594, -7.155], [-5.118, -1.289, -6.345], [-2.562, -6.375, -6.344], [-2.537, -1.295, -6.336], [-5.091, -6.368, -6.337], [-2.568, -3.835, -6.291], [-5.126, -3.831, -6.29], [-6.384, -6.38, -5.452], [-3.831, -1.288, -5.452], [-1.269, -1.274, -5.425], [-3.824, -6.39, -5.425], [-3.838, -3.822, -5.392], [-1.282, -3.839, -5.389], [-3.832, -0.002, -4.535], [-1.273, 0.001, -4.517], [-3.83, -5.111, -4.506], [-3.835, -2.55, -4.505], [-6.388, -5.116, -4.507], [-1.275, -2.55, -4.501], [-5.108, -5.114, -3.611], [-5.109, -2.551, -3.608], [-2.555, -5.114, -3.61], [-2.555, -2.551, -3.61], [-2.553, -0.0, -3.627], [0.001, -0.0, -3.623], [-5.11, -3.832, -2.71], [-5.11, -1.278, -2.71], [-2.555, -3.832, -2.71], [-2.555, -1.278, -2.71], [-5.11, -6.387, -2.71], [-2.555, -6.387, -2.71], [-3.832, -6.387, -1.807], [-3.832, -3.832, -1.807], [-6.387, -6.387, -1.807], [-1.278, -3.832, -1.807], [-1.278, -1.278, -1.807], [-3.832, -1.278, -1.807], [-3.832, -5.11, -0.903], [-3.832, -2.555, -0.903], [-6.387, -5.11, -0.903], [-1.278, -2.555, -0.903], [-1.278, 0.0, -0.903], [-3.832, 0.0, -0.903], [0.0, 0.0, 0.0], [-2.555, -5.11, 0.0], [-2.555, 0.0, 0.0], [-5.11, -5.11, 0.0], [-5.11, -2.555, 0.0], [-2.555, -2.555, 0.0], [-2.555, -6.387, 0.903], [-2.555, -3.832, 0.903], [-5.11, -6.387, 0.903], [-5.11, -3.832, 0.903], [-5.11, -1.278, 0.903], [-2.555, -1.278, 0.903], [-3.832, -1.278, 1.807], [-6.387, -6.387, 1.807], [-1.278, -1.278, 1.807], [-3.832, -6.387, 1.807], [-3.832, -3.832, 1.807], [-1.278, -3.832, 1.807], [-3.832, 0.0, 2.71], [-6.387, -5.11, 2.71], [-1.278, 0.0, 2.71], [-3.832, -5.11, 2.71], [-3.832, -2.555, 2.71], [-1.278, -2.555, 2.71], [-2.555, -2.558, 3.602], [-2.555, 0.0, 3.603], [-5.111, -2.566, 3.606], [-0.0, 0.005, 3.603], [-2.555, -5.102, 3.605], [-5.111, -5.114, 3.606], [-2.554, -1.278, 4.513], [-2.552, -6.383, 4.513], [-5.108, -1.279, 4.506], [-5.11, -6.391, 4.521], [-2.557, -3.828, 4.513], [-5.113, -3.841, 4.514], [-3.83, -1.306, 5.397], [-3.825, -6.366, 5.402], [-6.391, -6.37, 5.404], [-1.277, -1.297, 5.395], [-3.84, -3.833, 5.417], [-1.277, -3.83, 5.418], [-3.826, -7.66, 6.316], [-3.82, -0.016, 6.317], [-3.836, -2.561, 6.325], [-1.284, -2.551, 6.323], [-3.838, -5.106, 6.322], [-6.393, -5.11, 6.323], [-5.101, -0.246, 7.121], [-5.101, -7.425, 7.128], [-2.558, -2.491, 7.142], [-2.559, -5.173, 7.14], [-5.127, -2.581, 7.331], [-5.125, -5.084, 7.331], [-5.146, -1.168, 8.171], [-5.144, -6.499, 8.174], [-5.144, -3.833, 8.198], [-2.558, -2.274, 8.493], [-2.557, -5.391, 8.492], [-1.668, -3.826, 9.672], [-1.628, -0.859, 9.693], [-6.736, -6.792, 9.697], [-4.173, -2.298, 9.72], [-4.174, -5.355, 9.718], [-3.358, -0.757, 10.807], [-3.359, -6.899, 10.809], [-0.821, -2.297, 10.847], [-5.931, -5.358, 10.848], [-3.368, -3.828, 10.858], [-5.068, -0.759, 12.108], [-5.068, -6.901, 12.111], [-5.082, -3.829, 12.121], [-2.522, -2.298, 12.129], [-2.523, -5.363, 12.128], [-4.225, -2.295, 13.417], [-1.668, -0.763, 13.409], [-6.777, -6.899, 13.409], [-4.225, -5.368, 13.417], [-1.672, -3.83, 13.417], [-0.826, -2.299, 14.534], [-3.38, -0.767, 14.533], [-3.38, -6.9, 14.533], [-5.936, -5.368, 14.534], [-3.384, -3.834, 14.542], [-5.123, -3.83, 16.592], [-2.55, -2.297, 16.59], [-5.111, -0.764, 16.59], [-5.111, -6.898, 16.589], [-2.548, -5.368, 16.591], [-0.826, -2.299, 18.644], [-3.381, -0.766, 18.644], [-3.381, -6.898, 18.643], [-5.936, -5.366, 18.645], [-3.381, -3.832, 18.641], [-4.228, -2.298, 19.768], [-1.674, -0.765, 19.77], [-6.784, -6.897, 19.77], [-4.228, -5.364, 19.768], [-1.674, -3.831, 19.769], [-5.078, -3.831, 21.06], [-2.523, -2.298, 21.06], [-5.078, -0.766, 21.061], [-5.078, -6.897, 21.059], [-2.524, -5.364, 21.06], [-0.817, -2.299, 22.352], [-3.372, -0.766, 22.352], [-3.372, -6.898, 22.351], [-5.927, -5.364, 22.35], [-3.372, -3.832, 22.352], [-4.219, -2.298, 23.477], [-1.664, -0.764, 23.476], [-6.774, -6.896, 23.475], [-4.22, -5.364, 23.475], [-1.664, -3.832, 23.476], [-5.043, -3.835, 25.531], [-2.483, -2.299, 25.532], [-5.042, -0.761, 25.531], [-5.048, -6.891, 25.53], [-2.494, -5.37, 25.531], [-4.217, -2.298, 27.575], [-1.662, -0.757, 27.58], [-6.775, -6.894, 27.585], [-4.221, -5.364, 27.585], [-1.661, -3.836, 27.579], [-0.814, -2.297, 28.694], [-3.372, -0.76, 28.708], [-3.377, -6.896, 28.719], [-5.932, -5.367, 28.719], [-3.373, -3.837, 28.71]]}}], "notes_on_the_results": {"notes": ["the search could add or remove atoms at the chemical potentials given, as if from a reservoir, and the interface energy includes what that gained; had the two crystals been their only source, with pure elements left over, the same cells would give 3.39 J/m², or less if those elements reacted in turn"]}, "run_times": ["structure search with the learned potential PET-MAD, 2 runs (196 to 226 atoms): 1,278 to 1,390 s each on 16 vCPUs (AMD EPYC, Intel Xeon).", "r²SCAN relaxation in our DFT code (196 atoms): 309 s on 16 vCPUs (AMD EPYC).", "r²SCAN single point in our DFT code (196 atoms): 1,659 s on 16 vCPUs (Intel Xeon)."]}